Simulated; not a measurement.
{"defect": "W in place of Hf", "place": "3.4 Å into the amorphous HfO₂ from interface 1, monolayer WSe₂ under amorphous HfO₂", "stack": "amorphous HfO₂ on monolayer WSe₂", "series": ["W on the Hf site of amorphous HfO₂ in a stack of amorphous HfO₂ on monolayer WSe₂, by its depth at interface 1, monolayer WSe₂ under amorphous HfO₂"], "model": "The clean cell has 210 atoms and is 13.2 × 11.4 Å in the plane. It repeats 6 Å of monolayer WSe₂ and 14 Å of amorphous HfO₂, with no vacuum. The periodic stack alternates unstrained monolayer WSe₂ with amorphous HfO₂, whose outermost O atoms are 12 Å apart, across van der Waals gaps. Two Se atoms have weak bonds, of 3.2 and 3.3 Å, to exposed Hf. The oxide's faces have 2.7 hydroxyl groups per nm². The oxide was melted and quenched alone, between flat walls, on the learned potential NEP89, and then annealed on the learned potential PET-MAD, while a restraint kept the film from polarising along the normal. This one was chosen from 8 that r²SCAN+rVV10 relaxed, by their energies, gaps, built-in fields and odd coordinations. r²SCAN+rVV10 aged it by keeping whichever of 126 local disturbances lowered it, and relaxed its atoms and its period. It is one model of many possible local structures.", "method": "Plane-wave PAW DFT in our DFT code, with waves that fade out about a cutoff of 510 eV and end at 561, the one k-point (¼, ¼, ¼) and 0.01 eV of Gaussian smearing. The meta-GGA r²SCAN and the screened hybrid HSE06 each relaxed all the atoms, at a fixed lattice. In this stack r²SCAN has rVV10 and HSE06 has D3(BJ), and the others have no dispersion. In the model that corrects for periodic images, the sheet has its bulk crystal's permittivities over one layer's spacing, and a further 0.6 Å of vacuum, with smoothed edges, parts it from the insulator on each side. That width was fitted to the far atoms' potentials in 58 charged states of such stacks with glasses, and in five with h-BN. The learned potential PET-MAD, which knows no charge, relaxed 44 starts near this site and proposed 9 forms. Rough neutral single points, and then the relaxed states' orbitals, suggested which charges could be stable with the Fermi level between about -1.6 and 3.2 eV on HSE06's scale below. No charge past ±4 was tried, nor past ±2 in a cell that differs from the clean one only by an O atom or an added H. r²SCAN relaxed the likeliest forms, and some that were built by rule, with the charge +2, +1, 0, −1 or −2. In each charge that it held, it also relaxed any new form among the lowest two that another learned potential found from those forms and 32 or more distortions. That search had two rounds, whose starts and forms are counted together, repeats included. The second had more and other distortions, and handed up to twice as many forms to r²SCAN. HSE06 relaxed the lowest of them and further starts, with the charge +2, +1, 0, −1 or −2. Each charge's lowest state was then solved again, in every functional, with a free spin and a search for lower electronic states. A charge counts only if it stays at the defect. Its periodic images are removed by this study's own solution of Komsa and Pasquarello's model, with a Gaussian charge and a fitted dipole between layers of calculated permittivity, lined up at the far atoms. As a check, HSE06 relaxed each state again in a cell of twice the area, without that search. A layer's band edges are calculated apart, in the same functional on a k-mesh, and lined up by the potential at its inner atoms. They are the bulk material's, and lack a thin layer's confinement, though a monolayer's are those of the lone sheet. A crystal's have r²SCAN's shift from spin–orbit coupling, which nothing else has, and a glass's lie in the tails of its bands. No energy has vibrations or temperature.", "known_errors": "Against 10 measured levels of dangling bonds at Si and SiC under SiO₂, HSE06 was 0.58 eV off on average (28% of the gap). That failed our check, as it did no better between like cases than predicting no change. On Si its +1/0 levels were on average 0.31 eV too low (28%), and its 0/−1 levels 0.13 eV too high (12%). On SiC those of a C adatom over a second-layer C, which may not be the measured centre, were 2.01 eV too high (62%). Against 46 measured levels of main-group defects in bulk crystals, placed in the middle of such stacks' channels, HSE06 gave a value for 43, and was 0.13 eV off on average (7% of the gap). That missed our marks, but beat predicting no change between like cases. Against 24 measured levels of transition metals placed likewise, HSE06 was 0.18 eV off on average (13% of the gap). That passed our check. Against 9 measured levels in insulators, which are less surely assigned, HSE06 gave a value for 7, and was 0.54 eV off on average (8% of the insulator's calculated gap), mostly too low. That missed our marks, but beat predicting no change between like cases. Against 36 measured valence offsets at insulators, HSE06 was 0.73 eV off on average (36% of their size), mostly too low. That missed our marks, but beat predicting no change between like cases. HSE06's isotropic hyperfine couplings were a median of 22% from 9 measured ones. That missed our marks, but beat predicting no change between like cases. A 4×4 k-mesh moved r²SCAN's formation energies of seven defects by up to 0.03 eV (about 1%) in a stack on Si that is 12 Å wide, and a Si vacancy's by 0.18 eV (about 5%) in one of 11 Å. The search for forms had one round unless the method says two, and it can miss a lower one, above all in a glass. After one round, a harder search put some charge over 0.1 eV lower in r²SCAN in 18 of 70 random defects, by 0.55 eV on average (19% of those formation energies) and up to 1.3. After two, a third round did so in 8 of 50 others, by 0.47 eV on average (23% of those formation energies) and up to 1.0. A state with fewer than two unpaired electrons had our DFT code's light search for lower electronic states, and its standard one lowered none of 180 such states. In 139 defects, VASP's r²SCAN levels on the same structures differed by 0.02 eV on average (0.8% of the first layer's HSE06 gap).", "notes": ["In charge +2 the atoms ended in different forms in HSE06 and r²SCAN, so part of their difference is one of structure.", "The defect may have further levels in its own layer's wider gap, since a charge whose orbital lies in the bands of monolayer WSe₂ can't be kept on it here.", "A level within about 1 eV of an edge of amorphous HfO₂ may be that of a carrier which the glass traps by itself, beside the defect.", "At a level outside the gap of monolayer WSe₂, one of the two charges would in time give its carrier to those bands. It stays at the defect here, since this thin cell's gap is wider or its own atoms hold it.", "In the cell of twice the area, the stack rearranged far from the defect in charge +2, so that gives no check."], "conventions": "Edges, levels and orbitals count from each functional's own valence edge of monolayer WSe₂, where that layer comes nearest to the defect. A formation energy has the Fermi level there, and exchanges atoms with bcc W and hcp Hf. A solid element has its r²SCAN structure, a dense k-mesh, and no spin unless it's Cr, Mn, Fe, Co or Ni. A hybrid's energy for a metal is a doubtful zero, as the program often warned there of an unstable state, and its search lowered Co and Ni by 0.1 to 0.3 eV an atom. Atoms keep their numbers in the clean stack. The near atoms' places count from the defect's centre, with z across the layers. Each is at its periodic image nearest that, so a bond may cross the cell's edge. An IAO charge is an atom's charge in our DFT code's intrinsic atomic orbitals. A distortion leaves out any shift of the whole sheet against the film.", "the_site_in_the_clean_stack_in_HSE06": {"atoms": [{"atom": "Hf73", "bonds_angstrom": ["O 2.011", "O 2.054", "O 2.063", "O 2.089", "O 2.117", "O 2.122"], "iao_charge": 1.49}]}, "band_edges_eV": {"HSE06": {"monolayer WSe₂": {"valence": 0.0, "conduction": 1.75}, "amorphous HfO₂": {"valence": -2.35, "conduction": 3.2}}, "HISS": {"monolayer WSe₂": {"valence": 0.0, "conduction": 1.82}, "amorphous HfO₂": {"valence": -2.88, "conduction": 3.47}}, "TASK": {"monolayer WSe₂": {"valence": 0.0, "conduction": 1.49}, "amorphous HfO₂": {"valence": -1.86, "conduction": 3.45}}, "r²SCAN": {"monolayer WSe₂": {"valence": 0.0, "conduction": 1.41}, "amorphous HfO₂": {"valence": -1.81, "conduction": 2.61}}}, "lowest held charges as the Fermi level rises through the gap of monolayer WSe₂": {"HSE06": ["+2", "+1", "0"], "HISS": ["+2", "+1", "0"], "TASK": ["+2", "+1", "0"], "r²SCAN": ["+2", "+1", "0"]}, "charge_transition_levels": [{"charges": "+2/+1", "eV": {"HSE06": 0.59, "HISS": 0.38, "TASK": 0.84, "r²SCAN": 0.42}, "against monolayer WSe₂": {"in the gap": ["HSE06", "HISS", "TASK", "r²SCAN"]}, "in_HSE06": {"both_charges_can_be_the_lowest": true, "note": "The two charges differ in their bonds, so the distortion and any relaxation energy include that rebonding, which may have a barrier.", "from the edges of monolayer WSe₂, eV": {"over_valence": 0.59, "under_conduction": 1.16}, "from the edges of amorphous HfO₂, eV": {"over_valence": 2.94, "under_conduction": 2.61}, "at the fixed atoms of charge +2": {"vertical_level_eV": 1.69, "relaxation_energy_eV": 1.1}, "at the fixed atoms of charge +1": {"vertical_level_eV": -0.46, "relaxation_energy_eV": 1.06}}}, {"charges": "+1/0", "eV": {"HSE06": 1.26, "HISS": 1.18, "TASK": 1.24, "r²SCAN": 1.08}, "against monolayer WSe₂": {"in the gap": ["HSE06", "HISS", "TASK", "r²SCAN"]}, "in_HSE06": {"both_charges_can_be_the_lowest": true, "note": "The two charges differ in their bonds, so the distortion and any relaxation energy include that rebonding, which may have a barrier.", "from the edges of monolayer WSe₂, eV": {"over_valence": 1.26, "under_conduction": 0.49}, "from the edges of amorphous HfO₂, eV": {"over_valence": 3.61, "under_conduction": 1.95}, "at the fixed atoms of charge +1": {"vertical_level_eV": 2.1, "relaxation_energy_eV": 0.84}, "at the fixed atoms of charge 0": {"vertical_level_eV": 0.24, "relaxation_energy_eV": 1.02}, "eV in a cell of twice the area": 1.27}}, {"charges": "0/−1", "eV": {"HSE06": 2.04, "HISS": 2.29, "TASK": 2.05, "r²SCAN": 1.74}, "against monolayer WSe₂": {"over the conduction edge": ["HSE06", "HISS", "TASK", "r²SCAN"]}, "in_HSE06": {"both_charges_can_be_the_lowest": true, "from the edges of monolayer WSe₂, eV": {"over_valence": 2.04, "under_conduction": -0.29}, "from the edges of amorphous HfO₂, eV": {"over_valence": 4.39, "under_conduction": 1.16}, "at the fixed atoms of charge −1": {"vertical_level_eV": 0.89, "relaxation_energy_eV": 1.15}, "eV in a cell of twice the area": 2.04}}, {"charges": "−1/−2", "eV": {"HSE06": 2.61, "HISS": 3.06, "TASK": 2.34}, "against monolayer WSe₂": {"over the conduction edge": ["HSE06", "HISS", "TASK"]}, "in_HSE06": {"both_charges_can_be_the_lowest": true, "note": "The two charges differ in their bonds, so the distortion and any relaxation energy include that rebonding, which may have a barrier.", "from the edges of monolayer WSe₂, eV": {"over_valence": 2.61, "under_conduction": -0.86}, "from the edges of amorphous HfO₂, eV": {"over_valence": 4.96, "under_conduction": 0.6}, "at the fixed atoms of charge −2": {"vertical_level_eV": 1.32, "relaxation_energy_eV": 1.29}, "eV in a cell of twice the area": 2.52}}], "U = E(q+1) + E(q−1) − 2E(q), in eV, by q": {"+1": {"HSE06": 0.67, "HISS": 0.8, "TASK": 0.41, "r²SCAN": 0.66}, "0": {"HSE06": 0.79, "HISS": 1.11, "TASK": 0.81, "r²SCAN": 0.66}, "−1": {"HSE06": 0.56, "HISS": 0.77, "TASK": 0.29}}, "charge_states": [{"charge": "+2", "formation_energy_eV": {"HSE06": 4.28, "HISS": 4.28, "r²SCAN": 4.44}, "in_HSE06": {"net_spin_moment_mu_B": 0, "atoms": [{"atom": "W211", "bonds_angstrom": {"O197": 1.791, "O185": 1.853, "O157": 1.856, "O193": 1.963, "O173": 2.048, "O132": 2.076}, "iao_charge": 2.01}, {"atom": "Hf51", "bonds_angstrom": {"O195": 1.909, "O106": 2.099, "O174": 2.133, "O189": 2.164, "O126": 2.283, "O140": 2.318, "O139": 2.563}, "iao_charge": 1.6, "iao_charge_in_the_clean_stack": 1.57}, {"atom": "O122", "bonds_angstrom": {"Hf68": 1.943, "Hf86": 2.008}, "bond_angles_degrees": [101.4], "iao_charge": -0.73, "iao_charge_in_the_clean_stack": -0.77}, {"atom": "Hf53", "bonds_angstrom": {"O133": 2.003, "O167": 2.081, "O120": 2.093, "O134": 2.129, "O142": 2.151, "O161": 2.185}, "iao_charge": 1.58, "iao_charge_in_the_clean_stack": 1.57}, {"atom": "O110", "bonds_angstrom": {"Hf72": 1.932, "Hf87": 1.98}, "bond_angles_degrees": [142.4], "iao_charge": -0.74, "iao_charge_in_the_clean_stack": -0.77}, {"atom": "Hf55", "bonds_angstrom": {"O186": 1.908, "O107": 1.991, "O158": 1.994, "O134": 2.139, "O161": 2.24}, "iao_charge": 1.53, "iao_charge_in_the_clean_stack": 1.51}, {"atom": "Hf58", "bonds_angstrom": {"O136": 2.029, "O145": 2.054, "O176": 2.085, "O152": 2.122, "O151": 2.143, "O101": 2.146}, "iao_charge": 1.55, "iao_charge_in_the_clean_stack": 1.53}, {"atom": "O157", "bonds_angstrom": {"W211": 1.856, "Hf87": 2.355, "Hf84": 2.401}, "bond_angles_degrees": [96.3, 107.6, 156.1], "iao_charge": -0.77, "iao_charge_in_the_clean_stack": -0.83}], "new_bonds_angstrom": {"Hf49–O130": 2.46, "Hf72–O199": 2.39, "Hf74–O197": 2.33, "Hf91–O163": 2.31, "O132–W211": 2.08, "O157–W211": 1.86, "O173–W211": 2.05, "O185–W211": 1.85, "O193–W211": 1.96, "O197–W211": 1.79}, "broken_bonds_angstrom": {"Hf51–O122": 2.9, "Hf53–O110": 3.21, "Hf55–O110": 3.35, "Hf58–O157": 3.02, "Hf62–O178": 3.12, "Hf65–O183": 2.91, "Hf72–O197": 3.5, "Hf80–O163": 2.95, "Hf87–O197": 2.9}, "largest_move_of_a_host_atom_angstrom": {"within 5 Å": 1.24, "beyond": 0.51}, "localised_orbitals": [{"eV": 1.4, "spin": "both", "filling": 0.0, "share_on_the_near_atoms": 0.94, "largest_shares": {"W211": 0.53, "O185": 0.08}}], "included_correction_for_periodic_images_eV": 0.13, "near_atoms_angstrom": {"W211": [0.02, -0.22, -0.1], "O157": [0.76, 1.06, 1.03], "O185": [-1.68, -0.21, -0.82], "O197": [1.48, -0.67, -1.04], "O132": [0.08, 1.44, -1.34], "O173": [-0.64, -0.8, 1.75], "O193": [0.07, -2.17, 0.07], "Hf87": [2.04, 2.15, -0.63], "Hf94": [-1.9, 1.88, -1.8], "Hf84": [-0.06, 0.65, 3.24], "O152": [-1.34, 2.07, 2.25], "O110": [3.29, 0.91, 0.28], "Hf71": [0.61, -2.63, 2.23], "Hf74": [2.08, -2.88, -0.62], "O192": [1.63, -0.58, 3.17], "O136": [-2.04, 3.05, -0.2], "Hf72": [3.45, -0.24, 1.82], "Hf68": [-3.78, -0.89, -0.6], "Hf58": [-0.65, 3.73, 1.11], "O176": [0.96, 3.87, -0.21], "O107": [3.21, 2.73, -2.02], "O174": [4.02, -2.52, -0.93], "O142": [3.6, 1.51, 2.91], "O161": [3.55, 3.6, 0.53], "O151": [0.98, 4.61, 2.2], "O122": [-4.73, -1.98, -1.89], "O189": [5.36, -0.46, 1.16], "O145": [-1.56, 4.66, 2.7], "O126": [-5.73, 0.06, -0.2], "O101": [-1.44, 5.56, 0.33], "O195": [5.47, -0.38, -2.13], "O140": [-5.47, -2.22, 0.56], "Hf55": [4.91, 3.42, -1.24], "Hf51": [5.89, -1.52, -0.65], "Hf53": [4.94, 2.99, 2.1], "Hf86": [-4.89, -3.73, -0.91], "O139": [5.25, -3.08, 1.29], "O133": [4.09, 3.96, 3.63], "O134": [6.23, 3.08, 0.41], "O158": [6.34, 2.3, -2.06], "O120": [6.27, 1.58, 2.89], "O106": [6.35, -3.45, -1.35], "O186": [5.28, 5.29, -1.31], "O167": [6.27, 4.52, 2.55]}}, "higher_forms_without_the_electronic_search": {"HSE06": [{"eV_higher": 0.08, "net_spin_moment_mu_B": 0, "new_bonds_angstrom": {"Hf64–O194": 2.59, "Hf72–O199": 2.25, "Hf74–O197": 2.66, "O132–W211": 2.01, "O157–W211": 1.89, "O173–W211": 2.0, "O185–W211": 1.86, "O193–W211": 1.95, "O197–W211": 1.82}, "broken_bonds_angstrom": {"Hf55–O110": 3.27, "Hf62–O178": 2.92, "Hf65–O183": 2.9, "Hf72–O197": 3.09, "Hf80–O194": 3.2}}]}}, {"charge": "+1", "formation_energy_eV": {"HSE06": 4.88, "HISS": 4.66, "r²SCAN": 4.86}, "in_HSE06": {"net_spin_moment_mu_B": 1, "atoms": [{"atom": "W211", "bonds_angstrom": {"O185": 1.885, "O193": 1.972, "O197": 1.975, "O173": 1.983, "O157": 2.012, "O132": 2.014}, "iao_charge": 1.8}, {"atom": "Hf80", "bonds_angstrom": {"O156": 1.982, "O167": 1.987, "O175": 2.044, "O143": 2.104, "O134": 2.227, "O163": 2.292}, "iao_charge": 1.55, "iao_charge_in_the_clean_stack": 1.56}, {"atom": "O194", "bonds_angstrom": {"Hf52": 2.045, "Hf86": 2.099, "Hf63": 2.217, "Hf64": 2.547}, "bond_angles_degrees": [86.3, 88.6, 105.6, 108.3, 108.3, 141.7], "iao_charge": -0.77, "iao_charge_in_the_clean_stack": -0.79}], "new_bonds_angstrom": {"Hf64–O194": 2.55, "O132–W211": 2.01, "O157–W211": 2.01, "O173–W211": 1.98, "O185–W211": 1.88, "O193–W211": 1.97, "O197–W211": 1.98}, "broken_bonds_angstrom": {"Hf80–O194": 3.21}, "largest_move_of_a_host_atom_angstrom": {"within 5 Å": 0.2, "beyond": 0.49}, "hirshfeld_spins": {"W211": 0.75}, "hyperfine_couplings_MHz": [{"atom": "W211", "isotope": "W-183", "isotropic": 29.6, "principal_values": [-32.1, 45.9, 75.1]}, {"atom": "O157", "isotope": "O-17", "isotropic": -6.6, "principal_values": [-21.7, -0.2, 2.0]}, {"atom": "O197", "isotope": "O-17", "isotropic": -3.8, "principal_values": [-14.7, 0.6, 2.8]}, {"atom": "O173", "isotope": "O-17", "isotropic": -4.6, "principal_values": [-14.2, -1.0, 1.4]}], "localised_orbitals": [{"eV": -0.27, "spin": "up", "filling": 1.0, "share_on_the_near_atoms": 0.94, "largest_shares": {"W211": 0.57}}, {"eV": 1.98, "spin": "up", "filling": 0.0, "share_on_the_near_atoms": 0.89, "largest_shares": {"W211": 0.49, "O173": 0.08, "O197": 0.08}}, {"eV": 2.27, "spin": "down", "filling": 0.0, "share_on_the_near_atoms": 0.56, "largest_shares": {"W211": 0.3}}, {"eV": 2.42, "spin": "up", "filling": 0.0, "share_on_the_near_atoms": 0.41, "largest_shares": {"W211": 0.23, "O185": 0.05, "W42": 0.05, "W38": 0.04}}], "included_correction_for_periodic_images_eV": 0.04, "near_atoms_angstrom": {"W211": [-0.02, -0.03, 0.05], "O185": [-1.7, -0.08, -0.79], "O197": [1.95, -0.12, -0.1], "O132": [0.15, 1.39, -1.37], "O193": [0.24, -1.98, 0.01], "O157": [0.57, 1.53, 1.19], "O173": [-0.71, -0.72, 1.78], "Hf87": [2.11, 2.15, -0.49], "Hf94": [-1.85, 1.89, -1.77], "Hf84": [-0.17, 0.69, 3.28], "Hf71": [0.63, -2.54, 2.21], "O192": [1.56, -0.62, 3.04], "O152": [-1.52, 2.06, 2.42], "O136": [-2.02, 3.01, -0.16], "Hf72": [3.32, -0.21, 1.56], "Hf74": [2.11, -2.96, -0.58], "Hf58": [-0.57, 3.53, 1.18], "Hf64": [-1.12, -3.78, -0.38], "O163": [-4.64, 2.31, 1.27], "Hf63": [-2.8, 4.86, -1.1], "O194": [-3.35, -4.86, 0.21], "Hf86": [-4.8, -3.72, -0.78], "Hf52": [-2.55, -5.19, 2.06], "O143": [-4.63, 4.02, -0.64], "O156": [-4.04, 4.91, 2.45], "O134": [6.18, 3.03, 0.37], "Hf80": [-5.52, 4.43, 1.22], "O175": [-5.87, -5.04, 0.76], "O167": [6.18, 4.36, 2.52]}}, "change of HSE06's formation energy in a cell of twice the area, eV": -0.02}, {"charge": "0", "formation_energy_eV": {"HSE06": 6.14, "HISS": 5.85, "r²SCAN": 5.94}, "in_HSE06": {"net_spin_moment_mu_B": 2, "atoms": [{"atom": "W211", "bonds_angstrom": {"O185": 1.966, "O132": 2.001, "O193": 2.008, "O157": 2.069, "O197": 2.073, "O173": 2.113}, "iao_charge": 1.55}], "new_bonds_angstrom": {"O132–W211": 2.0, "O157–W211": 2.07, "O173–W211": 2.11, "O185–W211": 1.97, "O193–W211": 2.01, "O197–W211": 2.07}, "largest_move_of_a_host_atom_angstrom": {"within 5 Å": 0.1, "beyond": 0.06}, "hirshfeld_spins": {"W211": 1.46}, "hyperfine_couplings_MHz": [{"atom": "W211", "isotope": "W-183", "isotropic": -22.7, "principal_values": [-42.7, -17.6, -7.8]}, {"atom": "O197", "isotope": "O-17", "isotropic": -9.0, "principal_values": [-14.4, -9.7, -2.8]}, {"atom": "O173", "isotope": "O-17", "isotropic": -3.0, "principal_values": [-8.3, -3.1, 2.3]}, {"atom": "O185", "isotope": "O-17", "isotropic": -2.6, "principal_values": [-7.8, -2.9, 2.9]}], "localised_orbitals": [{"eV": 0.11, "spin": "up", "filling": 1.0, "share_on_the_near_atoms": 0.95, "largest_shares": {"W211": 0.58}}, {"eV": 0.56, "spin": "up", "filling": 1.0, "share_on_the_near_atoms": 0.95, "largest_shares": {"W211": 0.57}}], "included_correction_for_periodic_images_eV": 0.0, "near_atoms_angstrom": {"W211": [0.0, 0.0, 0.0], "O185": [-1.76, -0.14, -0.86], "O132": [0.16, 1.43, -1.39], "O193": [0.29, -1.99, -0.02], "O157": [0.58, 1.58, 1.2], "O197": [2.07, -0.03, -0.07], "O173": [-0.71, -0.78, 1.83], "Hf87": [2.14, 2.15, -0.46], "Hf94": [-1.87, 1.88, -1.72], "Hf84": [-0.17, 0.68, 3.24], "Hf71": [0.65, -2.46, 2.2], "O192": [1.58, -0.59, 3.05], "O152": [-1.51, 2.07, 2.43], "O136": [-2.0, 3.09, -0.14], "Hf72": [3.36, -0.16, 1.52], "Hf58": [-0.51, 3.49, 1.17], "Hf74": [2.19, -2.96, -0.56]}}, "change of HSE06's formation energy in a cell of twice the area, eV": -0.01, "higher_forms_without_the_electronic_search": {"HSE06": [{"eV_higher": 0.11, "net_spin_moment_mu_B": 0, "new_bonds_angstrom": {"Hf49–O130": 2.5, "Hf72–O199": 2.3, "Hf74–O197": 2.12, "Hf91–O163": 2.4, "O110–W211": 2.37, "O132–W211": 2.13, "O157–W211": 2.08, "O173–W211": 2.38, "O185–W211": 2.01, "O193–W211": 2.14, "O197–W211": 1.82}, "broken_bonds_angstrom": {"Hf53–O110": 3.99, "Hf55–O110": 4.12, "Hf62–O178": 2.99, "Hf72–O197": 4.07, "Hf74–O109": 2.83, "Hf80–O163": 2.95, "Hf87–O197": 3.22, "Hf96–O161": 3.03}}], "r²SCAN": [{"eV_higher": 0.18, "net_spin_moment_mu_B": 0, "new_bonds_angstrom": {"Hf72–O199": 2.31, "Hf74–O197": 2.14, "Hf91–O163": 2.45, "O110–W211": 2.41, "O132–W211": 2.13, "O157–W211": 2.08, "O173–W211": 2.39, "O185–W211": 2.01, "O193–W211": 2.14, "O197–W211": 1.83}, "broken_bonds_angstrom": {"Hf53–O110": 3.95, "Hf55–O110": 4.08, "Hf62–O178": 2.91, "Hf72–O197": 4.04, "Hf80–O163": 2.9, "Hf87–O197": 3.23, "Hf96–O161": 2.88}}, {"eV_higher": 0.27, "net_spin_moment_mu_B": 2, "new_bonds_angstrom": {"Hf64–O197": 2.23, "Hf68–O193": 2.56, "Hf71–O197": 2.3, "Hf72–O199": 2.37, "Hf74–O197": 2.21, "Hf82–O193": 2.25, "Hf94–O193": 2.19, "Hf98–O152": 2.78, "O132–W211": 2.09, "O157–W211": 2.08, "O173–W211": 2.06, "O185–W211": 2.06, "O193–W211": 2.02, "O197–W211": 2.03}, "broken_bonds_angstrom": {"Hf53–O110": 4.27, "Hf54–O148": 2.86, "Hf55–O110": 4.23, "Hf58–O101": 2.86, "Hf62–O178": 2.85, "Hf64–O193": 4.86, "Hf71–O193": 4.77, "Hf72–O197": 3.86, "Hf74–O193": 5.87, "Hf87–O197": 4.34, "Hf96–O161": 3.05}}, {"eV_higher": 0.54, "net_spin_moment_mu_B": 2, "new_bonds_angstrom": {"Hf64–O194": 2.44, "Hf82–O185": 2.57, "Hf91–O163": 2.41, "O132–W211": 2.14, "O157–W211": 2.14, "O162–W211": 2.32, "O173–W211": 2.04, "O185–W211": 2.01, "O193–W211": 2.0, "O197–W211": 2.19}, "broken_bonds_angstrom": {"Hf51–O122": 3.47, "Hf62–O178": 3.11, "Hf65–O183": 2.87, "Hf80–O194": 3.56, "Hf86–O162": 3.68, "Hf87–O161": 3.07}}, {"eV_higher": 1.2, "net_spin_moment_mu_B": 0, "new_bonds_angstrom": {"O132–W211": 1.89, "O185–W211": 1.87, "O193–W211": 1.91, "O197–W211": 1.87}}]}}, {"charge": "−1", "formation_energy_eV": {"HSE06": 8.18, "HISS": 8.14, "r²SCAN": 7.67}, "in_HSE06": {"net_spin_moment_mu_B": 1, "atoms": [{"atom": "W211", "bonds_angstrom": {"O185": 1.996, "O132": 1.997, "O193": 2.094, "O197": 2.105, "O157": 2.107, "O173": 2.129}, "iao_charge": 1.33}], "new_bonds_angstrom": {"O132–W211": 2.0, "O157–W211": 2.11, "O173–W211": 2.13, "O185–W211": 2.0, "O193–W211": 2.09, "O197–W211": 2.1}, "largest_move_of_a_host_atom_angstrom": {"within 5 Å": 0.28, "beyond": 0.18}, "hirshfeld_spins": {"W211": 0.94}, "hyperfine_couplings_MHz": [{"atom": "W211", "isotope": "W-183", "isotropic": -72.9, "principal_values": [-117.2, -64.0, -37.6]}, {"atom": "Hf94", "isotope": "Hf-177", "isotropic": -25.0, "principal_values": [-31.7, -22.6, -20.9]}, {"atom": "O193", "isotope": "O-17", "isotropic": 9.4, "principal_values": [2.1, 9.1, 17.1]}, {"atom": "O173", "isotope": "O-17", "isotropic": -5.8, "principal_values": [-15.9, -3.9, 2.4]}], "localised_orbitals": [{"eV": 0.66, "spin": "up", "filling": 1.0, "share_on_the_near_atoms": 0.95, "largest_shares": {"W211": 0.55}}, {"eV": 0.93, "spin": "up", "filling": 1.0, "share_on_the_near_atoms": 0.95, "largest_shares": {"W211": 0.57}}, {"eV": 1.1, "spin": "down", "filling": 1.0, "share_on_the_near_atoms": 0.92, "largest_shares": {"W211": 0.36, "Hf94": 0.16, "O185": 0.07, "O136": 0.06}}], "included_correction_for_periodic_images_eV": 0.07, "near_atoms_angstrom": {"W211": [-0.06, 0.07, -0.01], "O193": [0.24, -2.0, 0.02], "O185": [-1.7, -0.3, -1.08], "O197": [2.04, -0.02, -0.09], "O132": [0.26, 1.43, -1.44], "O173": [-0.7, -0.75, 1.85], "O157": [0.69, 1.56, 1.28], "Hf94": [-1.81, 1.86, -1.49], "Hf87": [2.13, 2.13, -0.51], "Hf71": [0.63, -2.45, 2.19], "Hf84": [-0.15, 0.66, 3.28], "O192": [1.6, -0.6, 3.07], "Hf58": [-0.48, 3.34, 1.2], "O152": [-1.5, 2.05, 2.53], "Hf72": [3.31, -0.13, 1.5], "Hf74": [2.16, -2.95, -0.54], "O136": [-2.06, 3.26, -0.02]}}, "change of HSE06's formation energy in a cell of twice the area, eV": -0.02, "higher_forms_without_the_electronic_search": {"r²SCAN": [{"eV_higher": 0.62, "net_spin_moment_mu_B": 1, "new_bonds_angstrom": {"O132–W211": 2.0, "O185–W211": 1.9, "O193–W211": 1.99, "O197–W211": 1.88}}]}}, {"charge": "−2", "formation_energy_eV": {"HSE06": 10.79, "HISS": 11.2}, "in_HSE06": {"net_spin_moment_mu_B": 0, "atoms": [{"atom": "W211", "bonds_angstrom": {"O132": 2.038, "O185": 2.041, "O157": 2.069, "O193": 2.07, "O197": 2.107, "O173": 2.12}, "iao_charge": 1.24}, {"atom": "Hf58", "bonds_angstrom": {"O136": 2.013, "O152": 2.078, "O176": 2.127, "O157": 2.171, "O151": 2.186, "O145": 2.187}, "iao_charge": 1.41, "iao_charge_in_the_clean_stack": 1.53}, {"atom": "O101", "bonds_angstrom": {"Hf64": 2.033, "Hf52": 2.111, "Hf63": 2.21}, "bond_angles_degrees": [101.4, 104.1, 107.7], "iao_charge": -0.78, "iao_charge_in_the_clean_stack": -0.81}, {"atom": "Hf65", "bonds_angstrom": {"O190": 1.924, "O144": 2.02, "O125": 2.092, "O187": 2.106, "O177": 2.123, "O183": 2.438}, "iao_charge": 1.53, "iao_charge_in_the_clean_stack": 1.55}, {"atom": "O178", "bonds_angstrom": {"Hf95": 2.13, "Hf67": 2.176, "Hf62": 2.188}, "bond_angles_degrees": [92.3, 98.9, 166.1], "iao_charge": -0.83, "iao_charge_in_the_clean_stack": -0.86}, {"atom": "Hf87", "bonds_angstrom": {"O107": 1.928, "O110": 2.052, "O176": 2.061, "O132": 2.119, "O197": 2.139, "O157": 2.475}, "iao_charge": 1.49, "iao_charge_in_the_clean_stack": 1.54}, {"atom": "O161", "bonds_angstrom": {"Hf96": 2.081, "Hf53": 2.143, "Hf55": 2.174}, "bond_angles_degrees": [95.4, 128.5, 134.0], "iao_charge": -0.82, "iao_charge_in_the_clean_stack": -0.81}, {"atom": "Hf91", "bonds_angstrom": {"O120": 2.026, "O138": 2.027, "O189": 2.041, "O126": 2.072, "O116": 2.095, "O140": 2.571}, "iao_charge": 1.52, "iao_charge_in_the_clean_stack": 1.54}], "new_bonds_angstrom": {"Hf72–O157": 2.4, "O132–W211": 2.04, "O157–W211": 2.07, "O173–W211": 2.12, "O185–W211": 2.04, "O193–W211": 2.07, "O197–W211": 2.11}, "broken_bonds_angstrom": {"Hf58–O101": 3.01, "Hf65–O178": 2.95, "Hf87–O161": 3.06, "Hf91–O113": 3.09}, "largest_move_of_a_host_atom_angstrom": {"within 5 Å": 0.47, "beyond": 0.53}, "localised_orbitals": [{"eV": 1.04, "spin": "both", "filling": 1.0, "share_on_the_near_atoms": 0.89, "largest_shares": {"W211": 0.41, "Hf94": 0.12, "O185": 0.06}}, {"eV": 1.46, "spin": "both", "filling": 1.0, "share_on_the_near_atoms": 0.91, "largest_shares": {"W211": 0.38, "Hf71": 0.1, "Hf72": 0.09}}], "included_correction_for_periodic_images_eV": 0.22, "near_atoms_angstrom": {"W211": [0.07, -0.01, 0.03], "O185": [-1.7, -0.37, -0.91], "O132": [0.25, 1.3, -1.52], "O193": [0.23, -2.07, -0.01], "O157": [0.98, 1.4, 1.25], "O173": [-0.72, -0.72, 1.87], "O197": [2.11, -0.07, -0.52], "Hf94": [-1.79, 1.76, -1.35], "Hf87": [2.12, 2.04, -0.86], "Hf71": [0.69, -2.28, 2.1], "Hf72": [2.93, 0.0, 1.37], "Hf58": [-0.32, 3.14, 1.2], "Hf84": [-0.16, 0.6, 3.4], "O152": [-1.43, 1.96, 2.51], "O192": [1.61, -0.55, 3.16], "O136": [-1.96, 3.24, 0.03], "Hf74": [2.16, -3.06, -0.54], "Hf64": [-1.02, -3.73, -0.43], "O176": [1.1, 3.73, -0.27], "O110": [3.77, 1.73, 0.32], "O107": [3.29, 2.82, -2.18], "O151": [1.17, 4.36, 2.22], "O189": [5.02, -0.56, 1.08], "O145": [-1.33, 4.55, 2.53], "Hf63": [-2.75, 4.83, -1.15], "O161": [3.86, 4.19, 0.47], "O126": [-5.76, 0.12, 0.08], "Hf96": [2.13, 5.33, 0.69], "O101": [-1.33, -5.63, 0.24], "Hf53": [4.8, 2.9, 1.9], "O116": [-4.92, 0.36, 3.39], "O140": [-5.52, -2.25, 0.74], "Hf55": [4.95, 3.42, -1.25], "Hf52": [-2.48, -5.27, 1.98], "Hf91": [-6.41, -0.21, 2.02], "O120": [6.09, 1.49, 2.87], "O144": [2.44, -2.95, 6.18], "O138": [-6.49, -1.77, 3.31], "O177": [1.78, -0.61, 7.27], "O183": [4.17, -1.04, 6.36], "Hf62": [5.8, -1.88, 5.28], "Hf65": [2.88, -2.26, 8.03], "O178": [5.34, -3.36, 6.83], "O125": [1.04, -2.87, 8.81], "O187": [3.83, -0.63, 8.95], "O190": [3.57, -3.76, 9.01], "Hf95": [-6.04, -3.27, 7.93], "Hf67": [4.63, -5.07, 7.97]}}, "change of HSE06's formation energy in a cell of twice the area, eV": -0.1}], "to_add_to_HSE06's_formation_energies_eV": {"with W from monolayer WSe₂ that is in equilibrium with the element Se": 1.91, "with Hf from amorphous HfO₂ that is in equilibrium with the element O": -10.51}, "charges_tried_and_not_held": {"r²SCAN": {"−2": "an electron lay in the stack's own empty states, wholly or in part"}}, "agreement_of_the_functionals": {"formation_energies_of_one_sign": "5 of 5"}, "run_times": ["r²SCAN relaxation in our DFT code, 22 runs (210 atoms): 117 to 2,563 s each on 16 vCPUs (AMD EPYC, Intel Xeon, Intel Xeon 6975P-C, Intel Xeon Platinum 8488C).", "search of the defect's forms with the learned potential PET-MAD, 2 runs (210 atoms): 177 to 239 s each on 16 vCPUs (AMD EPYC).", "r²SCAN single point with a search for lower states in our DFT code, 5 runs (210 atoms): 329 to 788 s each on 32 vCPUs (AMD EPYC, Intel Xeon).", "r²SCAN rough single points on the proposed forms in our DFT code, 3 runs (210 atoms): 128 to 657 s each on 16 vCPUs (AMD EPYC, Intel Xeon).", "relaxations with a learned potential, and not DFT, 8 runs (210 atoms): 5 to 12 s each on one shared H100.", "r²SCAN relaxation in our DFT code, 5 runs (210 atoms): 21 to 43 s each on one H100.", "HSE06 relaxation in our DFT code, 2 runs (210 to 420 atoms): 37 to 58 s each on one H200.", "HSE06 single point with a search for lower states in our DFT code (210 atoms): 66 s on one H200.", "HSE06 relaxation in our DFT code, 12 runs (210 to 420 atoms): 29 to 317 s each on one H100.", "HSE06 single point with a search for lower states in our DFT code, 11 runs (210 atoms): 66 to 378 s each on one H100.", "HISS single point with a search for lower states in our DFT code, 5 runs (210 atoms): 102 to 210 s each on one H100.", "HISS single point with a search for lower states in our DFT code (210 atoms): 122 s on one H200.", "TASK single point with a search for lower states in our DFT code, 5 runs (210 atoms): 32 to 110 s each on one H100.", "TASK single point with a search for lower states in our DFT code (210 atoms): 364 s on 32 vCPUs (AMD EPYC)."]}